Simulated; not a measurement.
{"formula": "Y2CoPt3Si4", "space_group": "P-4m2", "property": "electric field gradients and quadrupole couplings", "method": {"name": "r²SCAN", "program": "dft", "known_error": "In our tests on 74 crystals, none a known magnet or with a U, 83 quadrupole couplings lay typically 10% from the measured ones, but small ones can be far off, and in four salts with nearly degenerate d orbitals Fe's Mössbauer splittings were mostly 1.6 to 3 times too large."}, "notes": ["Spin–orbit coupling is left out, which can move the gradients at and beside Pt. In our tests it moved some heavy elements' by next to nothing, and Bi's in Bi₂Se₃ by over half.", "The gradients are those of the magnetic state, whose order, uneven filling of the orbitals or slight distortion can give a site a gradient or an asymmetry that the structure's symmetry forbids.", "The remaining notes are on the crystal's structure and ground state.", "r²SCAN can give a metal moments that are too large, or that the real one lacks, and can choose the wrong order."], "caution": "Some of these results are doubtful; see the notes after them.", "structure": {"cell": {"a": 4.1, "c": 9.901}, "sites": [["Y", "2g", 0, 0.5, 0.2455], ["Co", "1a", 0, 0, 0], ["Pt", "1b", 0.5, 0.5, 0], ["Pt", "2g", 0, 0.5, 0.6288], ["Si", "1c", 0.5, 0.5, 0.5], ["Si", "1d", 0, 0, 0.5], ["Si", "2g", 0, 0.5, 0.8731]], "relaxed_in": "r²SCAN", "starting_structure": "a calculated one from the Alexandria database"}, "values": {"sites": null}, "ground_state": {"method": "r²SCAN", "program": "dft", "energy_above_hull_meV_per_atom": 0, "magnetic_order": "antiferromagnetic"}, "notes_on_the_results": {"notes": ["The gradients are for atoms at rest. Vzz is the tensor's principal value of largest size, in 10²¹ V/m², and η its asymmetry. A site's number counts its element's sites in the structure's order. None is given as a value, since a gradient at Pt didn't settle.", "The gradient at Pt1 didn't settle, since its Vzz of about +0.38 changes by 0.19 on a coarser mesh of k-points.", "At Pt2, Vzz = −0.76 at right angles to c and η = 0.78. A coarser mesh of k-points changes it by 6%.", "By Löwdin's projections, Pt2's d orbitals hold 8.94 electrons, and dxy + dx²−y² − (dxz + dyz)/2 − dz² is +0.02, with z along the axis of Vzz. These counts move charge from anions to cations, so they compare only between sites with like neighbours, and to about 0.03 electron. A positive imbalance makes Vzz more positive, but uneven p orbitals, which aren't counted, often outweigh it.", "Vzz at other sites: Y +2.97, Co −3.07, Si1 −2.17, Si2 −2.28, Si3 +0.31.", "At another element's site that isn't called unsure, a coarser mesh of k-points may change the gradient by up to a quarter, or by 0.04 × 10²¹ V/m² where it is small."]}, "run_times": {"this_property": ["r²SCAN single point with electric field gradients, 2 runs (20 atoms, spin-polarised, 800 eV cutoff): 2.2 min (294 k-points) and 3.5 min (576 k-points) on 16 vCPUs.", "r²SCAN single point (20 atoms, 294 k-points, spin-polarised): 1.8 min on 16 vCPUs (AMD EPYC).", "Together these used 2.0 vCPU-hours."]}}